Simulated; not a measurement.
{"formula": "Cs4PbBr6", "space_group": "R-3c", "property": "refractive index and optical absorption", "method": {"name": "r²SCAN with spin–orbit coupling, by independent particles, with the shift that would give HSE06's gap without the coupling, and without excitons, local fields or phonons", "program": "dft", "known_error": "In our tests it missed 15 measured gaps of compounds of Tl, Pb or Bi by 0.4 eV on average, mostly too low, and eight refractive indices were 4% too high."}, "notes": ["Each transition is smeared by 0.1 eV, which limits how well an onset is placed.", "In our tests on five halides of Tl or Pb, HSE06's gap with the coupling was 0.4 to 1.0 eV narrower than the measured one.", "The remaining notes are on the crystal's structure and ground state.", "Without spin–orbit coupling, the gap in r²SCAN+rVV10 of a halide of Tl or Pb is typically about 10% too narrow.", "With spin–orbit coupling a gap in r²SCAN+rVV10 is usually too narrow, so it needn't be nearer the real one than the gap without."], "structure": {"cell": {"a": 13.6, "c": 17.239}, "sites": [["Cs", "6a", 0, 0, 0.25], ["Cs", "18e", 0.377, 0, 0.25], ["Pb", "6b", 0, 0, 0], ["Br", "36f", 0.0297, 0.1948, 0.3979]], "relaxed_in": "r²SCAN+rVV10", "starting_structure": "a measured one from the Crystallography Open Database"}, "values": {"refractive_index_at_long_wavelengths": 1.81, "electronic_permittivity": 3.27, "refractive_index_at_589_nm": 1.87, "refractive_index_at_589_nm_by_polarisation": {"across c": 1.86, "along c": 1.87}, "birefringence_at_long_wavelengths": 0.01, "birefringence_at_589_nm": 0.01, "abbe_number": 18, "onset_of_direct_absorption_at_1_per_μm_eV": 3.95, "onset_above_band_gap_eV": 0.01, "onset_of_direct_absorption_at_10_per_μm_eV": 3.96, "direct_absorption_at_589_nm_per_μm": 0, "efficiency_of_an_ideal_solar_cell_0.5_μm_thick_by_direct_absorption_percent": 0.0}, "measured": ["The measured optical gap is 3.94 eV, the peak of the lowest exciton, at room temperature, by optical absorption, on a single crystal, taken here to be of the form with space group R-3c (Drushliak, thesis, 2025).", "A measured optical gap includes the effect of vibrations, which usually narrow it, by as much as 1 eV in the widest gaps. The exciton's binding lowers it too, and only some calculations include that. It can lie above a calculated one where the gap is indirect or forbidden, or where it is read from a Tauc plot, which depends on the kind of transition that is assumed."], "ground_state": {"method": "r²SCAN+rVV10", "program": "dft", "energy_above_hull_meV_per_atom": 0, "magnetic_order": "none"}, "notes_on_the_results": {"notes": ["Every transition is moved up by 0.47 eV, which without the coupling would make the least direct gap 4.73 eV, as in HSE06. The coupling narrows r²SCAN's least direct gap by 0.77 eV, to 3.48 eV, which the shift makes 3.95 eV. It narrows r²SCAN's band gap by 0.77 eV, and the same change turns the 4.72 eV in HSE06 into 3.95 eV.", "Up to 11 eV, the mean ε₂, smoothed, has peaks of 2.5 at 4.1 eV, 3.1 at 5.3 eV, 3.5 at 6.4 eV and 3.3 at 8.3 eV.", "Without the coupling, by the same functional and shift, absorption would reach 1 per μm at 4.74 eV, which is 0.02 eV above its band gap of 4.72 eV; the index at 589 nm would be 1.84; the Abbe number would be 23.3; a film's efficiency would be 0.0%."]}, "run_times": {"this_property": ["r²SCAN single point (22 atoms, 3×3×3 k-mesh): 18 s on 4 vCPUs (Intel Xeon).", "r²SCAN single point (22 atoms, 54 k-points): 11 s on 16 vCPUs (Intel Xeon).", "r²SCAN single point with band energies, 2 runs (22 atoms, 3×3×3 k-mesh): 12 s (bands at 6 k-points) and 24 s (bands at 24 k-points) on 16 vCPUs.", "HSE06 single point (22 atoms, 2×2×2 k-mesh): 73 s on 32 vCPUs (AMD EPYC).", "r²SCAN+SOC single point with band energies (22 atoms, 3×3×3 k-mesh, with a search for the band edges): 26 min on 16 vCPUs (AMD EPYC).", "r²SCAN+SOC single point with independent-particle optics (22 atoms, 3×3×3 k-mesh, 6×6×6 k-mesh for the optics, 304 empty bands): 74 min on 16 vCPUs (AMD EPYC).", "r²SCAN single point with independent-particle optics, 2 runs (22 atoms, 3×3×3 k-mesh, 152 empty bands): 2.5 min (6×6×6 k-mesh for the optics) and 6.2 min on 16 vCPUs (AMD EPYC).", "Together these used 30 vCPU-hours."]}}